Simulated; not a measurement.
{"formula": "Na2CoH5", "space_group": "P4/mmm", "property": "band gap", "method": {"name": "HSE06, without phonons or spin–orbit coupling, but for the values that name the coupling", "program": "dft", "known_error": "In our tests on eight compounds of Cr, Fe, Co or Ni without moments, HSE06's gap was always wider than the measured one, by 0.5 to 2.3 eV, about as much as it lay above plain r²SCAN's."}, "notes": ["If this gap lies between the filled and the empty d levels of Co, HSE06 may overstate it, since in pyrite it sets such levels over 1 eV farther apart than GW does (Zhang and Jiang, 2021, Front. Chem. 9, 747972).", "The remaining notes are on the crystal's structure and ground state.", "r²SCAN puts the magnetic metals Cr, Fe and Co too low in energy beside many of their compounds, so this crystal's energy above the hull may be too high."], "structure": {"cell": {"a": 5.086, "c": 3.163}, "sites": [["Na", "2e", 0, 0.5, 0.5], ["Co", "1a", 0, 0, 0], ["H", "1b", 0, 0, 0.5], ["H", "4j", 0.2142, 0.2142, 0]], "relaxed_in": "r²SCAN", "starting_structure": "a calculated one, made by putting other elements into a structure from the Materials Project or the Crystallography Open Database and relaxing it with the learned potential PET-OMat"}, "values": {"band_gap_eV": 2.71, "gap_type": "indirect", "valence_top_at": "R", "conduction_bottom_at": "Z", "least_direct_gap_eV": 2.8, "least_direct_gap_at": "R", "band_gap_with_spin_orbit_eV": 2.66}, "ground_state": {"method": "r²SCAN", "program": "dft", "energy_above_hull_meV_per_atom": 25, "band_gap_eV": 1.02, "magnetic_order": "none"}, "notes_on_the_results": {"notes": ["The gap with spin–orbit coupling is HSE06's, less the 0.05 eV that the coupling takes from the gap in r²SCAN on this structure."]}, "run_times": {"this_property": ["HSE06 single point with band energies (8 atoms, 250 k-points, bands at 4 k-points): 10 s on 16 vCPUs (Intel Xeon).", "r²SCAN+SOC single point with band energies (8 atoms, 175 k-points, with a search for the band edges over many further k-points): 5 s on 16 vCPUs (Intel Xeon).", "Together these used 4.0 vCPU-minutes.", "Of these, the runs added for a study of the band edges with spin–orbit coupling (methods run: r²SCAN+SOC) used 80 vCPU-seconds.", "A calculation may also rest on runs that weren't added for it."]}}